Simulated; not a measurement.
{"formula": "ZrTiAg4", "space_group": "P4/mmm", "property": "orbital make-up of the electronic states", "method": {"name": "r²SCAN, with Löwdin's projections of the states", "program": "our DFT code", "known_error": "In our tests on 61 crystals, our DFT code and VASP agreed within 0.05 eV on a centre and 1 point on a share nine times in ten, but another choice of orbitals often changes a share by 10 to 60% of itself, and typically moves a centre by 0.1 eV, or by 0.3 for an early metal's d and 0.7 for a metal's p."}, "notes": ["Our DFT code projects the states on free atoms' orbitals, made orthogonal by Löwdin's method, and our own script averages over energy, so counts and shares are approximate.", "A shell's centre is the mean energy of the middle 80% of its filled states, over all its element's atoms, and its marks are the means around their 10% and 90% points. Its count includes its share of the bonds, so a formally empty shell has one too.", "Energies are from the Fermi level, and states are counted down to −12 eV, or −17 for Zr 4d and Ti 3d. A shell may have gaps between its marks, so its centre is a mean and needn't be a level. Weight in a distant band can pull a mark far out, and the centre too.", "Densities of states are of both spins, and are converged to about 5%, except beside narrow peaks and in dips. Those at the Fermi level are averaged over about 0.1 eV, so beside a steep edge they take in its tail.", "The rest of the states lies in shells that aren't named, such as most elements' outer s, or in no orbital, as between the atoms. Most metals' empty p shells aren't projected on, so their neighbours' counts and shares take in part of that weight.", "The remaining notes are on the crystal's structure and ground state.", "r²SCAN can give a metal moments that are too large, or that the real one lacks, and can choose the wrong order."], "values": {"filled_shells": {"Zr 4d": {"electrons_per_atom": 3.2, "centre_eV": -2.18, "lower_mark_eV": -6.0, "upper_mark_eV": -0.4}, "Ti 3d": {"electrons_per_atom": 2.9, "centre_eV": -1.61, "lower_mark_eV": -5.5, "upper_mark_eV": -0.3}, "Ag 4d": {"electrons_per_atom": 9.7, "centre_eV": -5.49, "lower_mark_eV": -6.5, "upper_mark_eV": -4.4}}, "states_at_the_fermi_level_per_eV_per_atom": 0.33, "mean_states_per_eV_per_atom_in_ranges_from_the_fermi_level": {"−1.5 to 0 eV": 0.53, "−0.3 to 0 eV": 0.35, "0 to 0.3 eV": 0.43, "0 to 1.5 eV": 1.03}, "shares_at_the_fermi_level_percent": {"Ti 3d": 45, "Zr 4d": 32, "Ag 4d": 6, "the rest": 18}, "states_at_the_fermi_level_per_eV_per_atom_of_its_element": {"Zr 4d": 0.63, "Ti 3d": 0.89, "Ag 4d": 0.028}}, "structure": {"cell": {"a": 3.468, "c": 8.969}, "sites": [["Zr", "1a", 0, 0, 0], ["Ti", "1d", 0.5, 0.5, 0.5], ["Ag", "2g", 0, 0, 0.3386], ["Ag", "2h", 0.5, 0.5, 0.1799]], "relaxed_in": "r²SCAN", "starting_structure": "a calculated one from the Open Quantum Materials Database"}, "ground_state": {"method": "r²SCAN", "program": "our DFT code", "energy_above_hull_meV_per_atom": 69, "magnetic_order": "ferrimagnetic"}, "notes_on_the_results": {"notes": ["Within 1.5 eV of the Fermi level the density of states, per eV and atom and averaged over about 0.1 eV, is highest (1.69) at +1.00 eV. Within 1.5 eV of the Fermi level it is lowest (0.33) at the Fermi level."]}, "run_times": {"this_property": ["Our DFT code, r²SCAN single point with density of states (6 atoms, 400 k-points, 2,888-point k-mesh for the density of states, spin-polarised): 30 s on 16 vCPUs (AMD EPYC)."]}}